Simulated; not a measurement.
{"formula": "GdRh5", "space_group": "P6/mmm", "property": "orbital make-up of the electronic states", "method": {"name": "r²SCAN, with Löwdin's projections of the states", "program": "our DFT code", "known_error": "In our tests on 61 crystals, our DFT code and VASP agreed within 0.05 eV on a centre and 1 point on a share nine times in ten, but another choice of orbitals often changes a share by 10 to 60% of itself, and typically moves a centre by 0.1 eV, or by 0.3 for an early metal's d and 0.7 for a metal's p."}, "notes": ["Our DFT code projects the states on free atoms' orbitals, made orthogonal by Löwdin's method, and our own script averages over energy, so counts and shares are approximate.", "A shell's centre is the mean energy of the middle 80% of its filled states, over all its element's atoms, and its marks are the means around their 10% and 90% points. Its count includes its share of the bonds, so a formally empty shell has one too.", "r²SCAN puts Gd's filled 4f states about 3 eV too high, and its empty ones too low.", "Energies are from the Fermi level, and states are counted down to −12 eV, or −17 for Gd 5d. A shell may have gaps between its marks, so its centre is a mean and needn't be a level. Weight in a distant band can pull a mark far out, and the centre too.", "Densities of states are of both spins, and are converged to about 5%, except beside narrow peaks and in dips. Those at the Fermi level are averaged over about 0.1 eV, so beside a steep edge they take in its tail.", "The rest of the states lies in shells that aren't named, such as most elements' outer s, or in no orbital, as between the atoms. Most metals' empty p shells aren't projected on, so their neighbours' counts and shares take in part of that weight.", "The d shell of Gd is wide enough to take in part of the neighbours' states, so its weight in the filled states and at the Fermi level can be too high.", "These states are calculated without spin–orbit coupling, which would split Gd 4f.", "The remaining notes are on the crystal's structure and ground state.", "r²SCAN can choose the wrong magnetic order in a metal."], "caution": "The crystal's structure or ground state is in some doubt; see the notes after the results.", "structure": {"cell": {"a": 5.196, "c": 4.293}, "sites": [["Gd", "1a", 0, 0, 0], ["Rh", "2c", "1/3", "2/3", 0], ["Rh", "3g", 0.5, 0, 0.5]], "relaxed_in": "r²SCAN", "starting_structure": "a measured one from the Crystallography Open Database"}, "values": {"filled_shells": {"Gd 5d": {"electrons_per_atom": 1.9, "centre_eV": -2.49, "lower_mark_eV": -4.6, "upper_mark_eV": -0.6}, "Gd 4f": {"electrons_per_atom": 7.1, "centre_eV": -4.82, "lower_mark_eV": -4.9, "upper_mark_eV": -4.6}, "Rh 4d": {"electrons_per_atom": 8.2, "centre_eV": -2.58, "lower_mark_eV": -4.8, "upper_mark_eV": -0.5}}, "states_at_the_fermi_level_per_eV_per_atom": 1.16, "mean_states_per_eV_per_atom_in_ranges_from_the_fermi_level": {"−1.5 to 0 eV": 1.57, "−0.3 to 0 eV": 1.35, "0 to 0.3 eV": 0.99, "0 to 1.5 eV": 0.77}, "shares_at_the_fermi_level_percent": {"Rh 4d": 87, "Gd 5d": 5, "the rest": 8}, "states_at_the_fermi_level_per_eV_per_atom_of_its_element": {"Gd 5d": 0.31, "Gd 4f": 0.034, "Rh 4d": 1.21}}, "ground_state": {"method": "r²SCAN", "program": "our DFT code", "energy_above_hull_meV_per_atom": 70, "magnetic_order": "ferromagnetic", "kind_of_order_is_decided_in_this_method": false}, "notes_on_the_results": {"notes": ["Within 1.5 eV of the Fermi level the density of states, per eV and atom and averaged over about 0.1 eV, is highest (2.25) at −0.70 eV. It stays above half of that from −0.97 to +0.08 eV. Within 1.5 eV of the Fermi level it is lowest (0.56) at +0.65 eV.", "The remaining notes are on the crystal's structure and ground state.", "The magnetic order is undecided, since the lowest states are too close to rank with confidence."]}, "run_times": {"this_property": ["Our DFT code, r²SCAN single point with density of states, 2 runs (6 atoms, 15×15×15 k-mesh for the density of states, spin-polarised): 32 s (8×8×8 k-mesh) and 40 s (1,872 k-points) on 16 vCPUs (AMD EPYC)."]}}